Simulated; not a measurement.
{"formula": "Sm3Rh4Sn13", "space_group": "Pm-3n", "property": "electric field gradients and quadrupole couplings", "method": {"name": "r²SCAN", "program": "our DFT code", "known_error": "In our tests on 74 crystals, 83 quadrupole couplings of various elements lay typically 10% from the measured ones, and within 25% four times in five, though small ones can be far off."}, "notes": ["The gradients are for atoms at rest. Vzz is the tensor's principal value of largest size. A site's number counts its element's sites in the structure's order.", "Spin–orbit coupling is left out, which can move the gradients at and beside Sn. In our tests it moved some heavy elements' by next to nothing, and Bi's in Bi₂Se₃ by over half.", "In our tests on five metals of lanthanides with 4f in the core, each relaxed in both codes, our DFT code's and VASP's gradients at atoms other than the lanthanide and Pt differed by up to a quarter, and small ones and their asymmetries by more.", "The remaining notes are on the crystal's structure and ground state.", "Sm is calculated as trivalent, with its 4f electrons held in the core, so their moment and levels are left out. Its PAW file is pslibrary's, regenerated with an added f projector that was set by agreement with VASP.", "The ground state's values with spin–orbit coupling are our DFT code's without it, plus the changes that VASP finds in r²SCAN, since our DFT code can't add it with our PAW files that hold 4f electrons in the core."], "caution": "Some of these results are doubtful; see the notes after them.", "values": {"sites": {"Sm": {"Vzz_1e21_V_per_m2": null}, "Rh": {"Vzz_1e21_V_per_m2": 1.6, "asymmetry": 0.0, "Vzz_axis": "along ⟨111⟩"}, "Sn1": {"Vzz_1e21_V_per_m2": 0.0}, "Sn2": {"Vzz_1e21_V_per_m2": 20.0, "asymmetry": 0.69}}}, "structure": {"cell": {"a": 9.714}, "sites": [["Sm", "6c", 0.25, 0, 0.5], ["Rh", "8e", 0.25, 0.25, 0.25], ["Sn", "2a", 0, 0, 0], ["Sn", "24k", 0, 0.1532, 0.3076]], "relaxed_in": "r²SCAN", "starting_structure": "a measured one from the Crystallography Open Database"}, "ground_state": {"method": "r²SCAN", "program": "our DFT code", "energy_above_hull_meV_per_atom": 0, "magnetic_order_without_4f_moments": "none"}, "notes_on_the_results": {"notes": ["In 10²¹ V/m², Vzz comes out as +9.91 (asymmetry 0.00) at Sm. That isn't given as a value, since the 4f electrons are frozen as a round shell, which leaves out their own gradient.", "Among the atoms of Rh, Vzz lies along 4 different directions.", "By Löwdin's projections, Rh's d orbitals hold 8.48 electrons, and dxy + dx²−y² − (dxz + dyz)/2 − dz² is +0.05, with z along the axis of Vzz. These counts move charge from anions to cations, so they compare only between sites with like neighbours, and to about 0.03 electron. A positive imbalance makes Vzz more positive, but uneven p orbitals, which aren't counted, often outweigh it.", "At Sn2, a coarser mesh of k-points may change the gradient by up to a quarter, or by 0.04 × 10²¹ V/m² where it is small."]}, "run_times": {"this_property": ["Our DFT code, r²SCAN single point with electric field gradients, 2 runs (40 atoms): 21 s (108 k-points) and 23 s (54 k-points) on 16 vCPUs (Intel Xeon).", "Our DFT code, r²SCAN single point (40 atoms, 5×5×5 k-mesh): 41 s on 16 vCPUs (Intel Xeon).", "Together these used 23 vCPU-minutes."]}}